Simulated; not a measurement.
{"series": "recombinative desorption, as the cover of the other sites changes (reaction: H* + H* → H₂(g); crystal: Si; face: (001)-2×1; a guest atom: with one P atom just under the site; at neighbouring atoms of two dimers in one row (Si–H and Si–H))", "what_changes": "the cover of the other sites", "about": "These values are gathered from the members' own records, and the series may have further members that aren't given here. A pair of members is compared in the methods that have both. The methods disagree on it if two put it in opposite orders, each by more than any stated margin, and it's otherwise too close to tell if one is within that margin. Signs are counted likewise. A percentage is null where the mean size is within the margin. Agreement between methods doesn't show that they're right.", "quantities": [{"quantity": "the barrier from the lowest earlier minimum on the surface to the saddle, in eV", "methods_and_checks": ["Plane-wave PAW DFT on slabs in the DFT code, with no zero-point terms. A learned potential proposed the structures, r²SCAN+rVV10 converged them, and any other method is a single point on those. This sort of step missed our check against measurements. Against 6 measured barriers to the desorption of H₂ from Si, Ge and diamond, and of HCl and HBr from Ge, with zero-point terms added and the lowest of our mechanisms for each, r²SCAN+rVV10 was off by 0.33 eV on average (15% of their mean size), and too high in 4. On the same structures the error was 0.34 eV (15%) in HSE06-D3(BJ), 0.43 eV (19%) in rev-vdW-DF2, 0.49 eV (21%) in RPBE. Of 8 differences over 0.3 eV between those cases, r²SCAN+rVV10 had the right sign in 8, and was off by 0.63 eV (39%) on average. Most of the references rest on desorption peaks with an assumed prefactor, and are uncertain by about 15%. The largest misses, on diamond, are each for one mechanism. RPBE has no dispersion term, so can put a state that dispersion binds, as it does a large adsorbed molecule, far too high. The methods' agreement is therefore also counted without it."], "members": [{"member": "H", "note": "The program warned of one of its states in HSE06-D3(BJ).", "r²SCAN+rVV10": 1.71, "HSE06-D3(BJ)": 1.79, "rev-vdW-DF2": 1.55, "RPBE": 1.5}, {"member": "none", "note": "Its own record lists a doubt. In one of its states a bare dimer is flat, and the methods disagree on what that costs. The program warned of one of its states in rev-vdW-DF2 and RPBE.", "r²SCAN+rVV10": 2.42, "HSE06-D3(BJ)": 2.45, "rev-vdW-DF2": 2.35, "RPBE": 2.4}], "agreement": {"margin": 0.03, "all methods but RPBE": {"on_each_member's_sign": {"agree": 2, "disagree": 0}, "on_each_pair's_order": {"agree": 1, "disagree": 0}}, "all methods": {"on_each_member's_sign": {"agree": 2, "disagree": 0}, "on_each_pair's_order": {"agree": 1, "disagree": 0}}, "HSE06-D3(BJ) against r²SCAN+rVV10": {"on_each_member's_sign": {"agree": 2, "disagree": 0}, "on_each_pair's_order": {"agree": 1, "disagree": 0}, "mean_difference": 0.055, "mean_absolute_difference_as_percent_of_the_mean_size": 2.7, "mean_absolute_difference_in_changes_between_members_as_percent_of_their_mean_size": 7.0}, "rev-vdW-DF2 against r²SCAN+rVV10": {"on_each_member's_sign": {"agree": 2, "disagree": 0}, "on_each_pair's_order": {"agree": 1, "disagree": 0}, "mean_difference": -0.115, "mean_absolute_difference_as_percent_of_the_mean_size": 5.6, "mean_absolute_difference_in_changes_between_members_as_percent_of_their_mean_size": 12.7}, "RPBE against r²SCAN+rVV10": {"on_each_member's_sign": {"agree": 2, "disagree": 0}, "on_each_pair's_order": {"agree": 1, "disagree": 0}, "mean_difference": -0.115, "mean_absolute_difference_as_percent_of_the_mean_size": 5.6, "mean_absolute_difference_in_changes_between_members_as_percent_of_their_mean_size": 26.8}}}, {"quantity": "the largest rise on the whole way from the reactants to the products, any desorption included, in eV", "methods_and_checks": ["Plane-wave PAW DFT on slabs in the DFT code, with no zero-point terms. A learned potential proposed the structures, r²SCAN+rVV10 converged them, and any other method is a single point on those. This sort of step missed our check against measurements. Against 6 measured barriers to the desorption of H₂ from Si, Ge and diamond, and of HCl and HBr from Ge, with zero-point terms added and the lowest of our mechanisms for each, r²SCAN+rVV10 was off by 0.33 eV on average (15% of their mean size), and too high in 4. On the same structures the error was 0.34 eV (15%) in HSE06-D3(BJ), 0.43 eV (19%) in rev-vdW-DF2, 0.49 eV (21%) in RPBE. Of 8 differences over 0.3 eV between those cases, r²SCAN+rVV10 had the right sign in 8, and was off by 0.63 eV (39%) on average. Most of the references rest on desorption peaks with an assumed prefactor, and are uncertain by about 15%. The largest misses, on diamond, are each for one mechanism. RPBE has no dispersion term, so can put a state that dispersion binds, as it does a large adsorbed molecule, far too high. The methods' agreement is therefore also counted without it."], "members": [{"member": "H", "note": "The program warned of one of its states in HSE06-D3(BJ).", "r²SCAN+rVV10": 1.71, "HSE06-D3(BJ)": 1.79, "rev-vdW-DF2": 1.55, "RPBE": 1.5}, {"member": "none", "note": "Its own record lists a doubt. In one of its states a bare dimer is flat, and the methods disagree on what that costs. The program warned of one of its states in rev-vdW-DF2 and RPBE.", "r²SCAN+rVV10": 2.42, "HSE06-D3(BJ)": 2.45, "rev-vdW-DF2": 2.35, "RPBE": 2.4}], "agreement": {"margin": 0.03, "all methods but RPBE": {"on_each_member's_sign": {"agree": 2, "disagree": 0}, "on_each_pair's_order": {"agree": 1, "disagree": 0}}, "all methods": {"on_each_member's_sign": {"agree": 2, "disagree": 0}, "on_each_pair's_order": {"agree": 1, "disagree": 0}}, "HSE06-D3(BJ) against r²SCAN+rVV10": {"on_each_member's_sign": {"agree": 2, "disagree": 0}, "on_each_pair's_order": {"agree": 1, "disagree": 0}, "mean_difference": 0.055, "mean_absolute_difference_as_percent_of_the_mean_size": 2.7, "mean_absolute_difference_in_changes_between_members_as_percent_of_their_mean_size": 7.0}, "rev-vdW-DF2 against r²SCAN+rVV10": {"on_each_member's_sign": {"agree": 2, "disagree": 0}, "on_each_pair's_order": {"agree": 1, "disagree": 0}, "mean_difference": -0.115, "mean_absolute_difference_as_percent_of_the_mean_size": 5.6, "mean_absolute_difference_in_changes_between_members_as_percent_of_their_mean_size": 12.7}, "RPBE against r²SCAN+rVV10": {"on_each_member's_sign": {"agree": 2, "disagree": 0}, "on_each_pair's_order": {"agree": 1, "disagree": 0}, "mean_difference": -0.115, "mean_absolute_difference_as_percent_of_the_mean_size": 5.6, "mean_absolute_difference_in_changes_between_members_as_percent_of_their_mean_size": 26.8}}}, {"quantity": "the reaction energy, in eV", "methods_and_checks": ["Plane-wave PAW DFT on slabs in the DFT code, with no zero-point terms. A learned potential proposed the structures, r²SCAN+rVV10 converged them, and any other method is a single point on those. This sort of step missed our check against measurements. Against 6 measured barriers to the desorption of H₂ from Si, Ge and diamond, and of HCl and HBr from Ge, with zero-point terms added and the lowest of our mechanisms for each, r²SCAN+rVV10 was off by 0.33 eV on average (15% of their mean size), and too high in 4. On the same structures the error was 0.34 eV (15%) in HSE06-D3(BJ), 0.43 eV (19%) in rev-vdW-DF2, 0.49 eV (21%) in RPBE. Of 8 differences over 0.3 eV between those cases, r²SCAN+rVV10 had the right sign in 8, and was off by 0.63 eV (39%) on average. Most of the references rest on desorption peaks with an assumed prefactor, and are uncertain by about 15%. The largest misses, on diamond, are each for one mechanism. RPBE has no dispersion term, so can put a state that dispersion binds, as it does a large adsorbed molecule, far too high. The methods' agreement is therefore also counted without it."], "members": [{"member": "H", "note": "The program warned of one of its states in HSE06-D3(BJ).", "r²SCAN+rVV10": 1.29, "HSE06-D3(BJ)": 1.27, "rev-vdW-DF2": 1.12, "RPBE": 0.93}, {"member": "none", "note": "Its own record lists a doubt. In one of its states a bare dimer is flat, and the methods disagree on what that costs. The program warned of one of its states in HSE06-D3(BJ).", "r²SCAN+rVV10": 2.06, "HSE06-D3(BJ)": 2.06, "rev-vdW-DF2": 1.75, "RPBE": 1.62}], "agreement": {"margin": 0.03, "all methods but RPBE": {"on_each_member's_sign": {"agree": 2, "disagree": 0}, "on_each_pair's_order": {"agree": 1, "disagree": 0}}, "all methods": {"on_each_member's_sign": {"agree": 2, "disagree": 0}, "on_each_pair's_order": {"agree": 1, "disagree": 0}}, "HSE06-D3(BJ) against r²SCAN+rVV10": {"on_each_member's_sign": {"agree": 2, "disagree": 0}, "on_each_pair's_order": {"agree": 1, "disagree": 0}, "mean_difference": -0.01, "mean_absolute_difference_as_percent_of_the_mean_size": 0.6, "mean_absolute_difference_in_changes_between_members_as_percent_of_their_mean_size": 2.6}, "rev-vdW-DF2 against r²SCAN+rVV10": {"on_each_member's_sign": {"agree": 2, "disagree": 0}, "on_each_pair's_order": {"agree": 1, "disagree": 0}, "mean_difference": -0.24, "mean_absolute_difference_as_percent_of_the_mean_size": 14.3, "mean_absolute_difference_in_changes_between_members_as_percent_of_their_mean_size": 18.2}, "RPBE against r²SCAN+rVV10": {"on_each_member's_sign": {"agree": 2, "disagree": 0}, "on_each_pair's_order": {"agree": 1, "disagree": 0}, "mean_difference": -0.4, "mean_absolute_difference_as_percent_of_the_mean_size": 23.9, "mean_absolute_difference_in_changes_between_members_as_percent_of_their_mean_size": 10.4}}}]}